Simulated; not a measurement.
{"formula": "BaSnO3", "space_group": "Pm-3m", "property": "electronic permittivity and Born charges", "method": {"name": "HSE06 perturbation theory, with the ions held, on the structure from r²SCAN", "program": "dft", "known_error": "In our tests of HSE06 on 19 crystals without moments, the electronic permittivity was typically 2% from the measured one, and at worst 35% too low."}, "notes": ["The indices and the reflectance, at normal incidence, hold well below the gap and above the vibrations, and the polarisability is by Clausius and Mossotti's relation.", "Tensors have x along a and y in the plane of a and b, and a Born tensor is that of the atom at its site's listed position, with a row for each direction of the field.", "The structure's stability wasn't tested in HSE06.", "The values leave out spin–orbit coupling.", "The remaining notes are on the crystal's structure and ground state.", "The gap of an oxide of Zn, Cd, In or tetravalent Sn in r²SCAN is often half the real one."], "structure": {"cell": {"a": 4.131}, "sites": [["Ba", "1a", 0, 0, 0], ["Sn", "1b", 0.5, 0.5, 0.5], ["O", "3c", 0, 0.5, 0.5]], "relaxed_in": "r²SCAN", "starting_structure": "a calculated one from the Open Quantum Materials Database"}, "values": {"electronic_permittivity": 4.12, "refractive_index": 2.03, "principal_refractive_indices": [2.029, 2.029, 2.029], "birefringence": 0.0, "reflectance_below_the_gap": 0.115, "electronic_polarisability_Å3_per_formula_unit": 8.58, "electronic_permittivity_tensor": [[4.12, 0, 0], [0, 4.12, 0], [0, 0, 4.12]], "born_charges_e": [{"site": "Ba", "mean": 2.75}, {"site": "Sn", "mean": 4.49}, {"site": "O", "mean": -2.41, "tensor": [[-3.36, 0, 0], [0, -1.94, 0], [0, 0, -1.94]]}]}, "measured": ["The measured electronic permittivity is about 4.3, for light of 0.75 eV, at room temperature, by spectroscopic ellipsometry, on a single crystal (Luo et al., arXiv:1204.4657, 2012).", "Measured: electronic permittivity 3.39 (single crystal, 298 K, melt-grown, ellipsometry).", "Measured: electronic permittivity 3.3 (cubic perovskite, single crystal).", "Measured: electronic permittivity 4.3 (cubic perovskite, single crystal, 300 K, spectroscopic ellipsometry).", "Measured: refractive index 2.2 (cubic perovskite, single crystal, at 400 nm).", "Measured: refractive index 2.07.", "Measured: refractive index 1.94 (cubic perovskite, single crystal, at 1000 nm)."], "ground_state": {"method": "r²SCAN", "program": "dft", "energy_above_hull_meV_per_atom": 0, "magnetic_order": "none"}, "notes_on_the_results": {"notes": ["The remaining notes are on the crystal's structure and ground state.", "The crystal's relaxation began in space group Pnma with 20 atoms in the primitive cell, and ended within 0.03 Å of the higher symmetry of space group Pm-3m."]}, "run_times": {"this_property": ["HSE06 single point (5 atoms, 54 k-points): 6 s on 16 vCPUs (AMD EPYC).", "HSE06 DFPT permittivity and Born charges with their ground state (5 atoms, 54 k-points, 96-point k-mesh for the field's response in a reduced basis, 768-point k-mesh for the sum of the electric susceptibility, 3×3×3 k-mesh for the exact exchange in that response): 2.2 min on 16 vCPUs (AMD EPYC).", "Together these used 38 vCPU-minutes."]}}